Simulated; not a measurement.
{"formula": "Sr3Ca2P3", "space_group": "P6_3/mcm", "property": "relaxed structure and formation energy", "method": {"name": "r²SCAN+rVV10", "program": "dft", "known_error": "On compounds with a large volume per atom in our tests, it missed measured formation enthalpies by 0.06 eV per atom and volumes by 1.7% on average. Its competing phases and elements may have used any of our builds. Put on one zero, their energies agreed within 0.13 meV per atom in nine of ten, but about one magnetic run in fifty ended in another state."}, "notes": ["A learned potential took the relaxation's first steps, and DFT finished it. No distortion of lower symmetry was looked for, except any that an order of spins or orbitals brings, so the crystal may be unstable against one.", "The formation energy is relative to fcc Sr (ferromagnetic in r²SCAN+rVV10, unlike the real metal; the moments lower that metal by about 8 meV per Sr atom), fcc Ca and black P (measured enthalpies usually start from red P or else from white P, which lies higher).", "Our list of phases has no other structure of this formula, so none was compared.", "Its gap is called direct or indirect in the zone of the magnetic cell, which is twice as large as the crystal's primitive cell and folds its bands.", "r²SCAN+rVV10 can choose the wrong magnetic order, or give one to a crystal that really has none."], "structure": {"cell": {"a": 8.629, "c": 6.759}, "sites": [["Sr", "6g", 0.2573, 0, 0.25], ["Ca", "4d", "1/3", "2/3", 0], ["P", "6g", 0.607, 0, 0.25]], "relaxed_in": "r²SCAN+rVV10", "before_relaxation": {"source": "a calculated one from the Alexandria database", "space_group": "P6_3/mcm", "cell": {"a": 8.677, "c": 6.826}, "sites": [["Sr", "6g", 0.2579, 0, 0.25], ["Ca", "4d", "1/3", "2/3", 0], ["P", "6g", 0.607, 0, 0.25]]}}, "values": {"formation_energy_eV_per_atom": -1.219, "energy_above_hull_meV_per_atom": 31, "cohesive_energy_eV_per_atom": 3.83, "band_gap_eV": 0.69, "gap_is_direct": false, "least_direct_gap_eV": 0.91, "density_g_per_cm3": 3.32, "volume_Å3_per_atom": 27.24, "magnetic_order": "antiferromagnetic", "kind_of_order_is_decided_in_this_method": true, "net_moment_μB_per_formula_unit": 0.0, "dimensions_of_bonding": 3, "is_polar": false, "nearest_neighbours_Å": {"Sr–P": 2.98, "Ca–P": 3.15}, "neighbours": {"Sr": "5 P (2 at 2.98, 1 at 3.02 and 2 at 3.58 Å)", "Ca": "6 P at 3.15 Å [CaP₆ octahedron, angles 75 to 99°]", "P": "5 Sr (2 at 2.98, 1 at 3.02 and 2 at 3.58 Å) and 4 Ca at 3.15 Å"}, "shortest_distances_of_other_pairs_Å": {"Ca–Ca": 3.38, "Sr–Ca": 3.67, "Sr–Sr": 3.85}, "lowest_mixture_of_other_formulas": [{"formula": "SrCa2P2", "space_group": "P-3m1", "share_of_atoms": 0.625, "formation_energy_eV_per_atom": -1.351, "structure_is_from": "Alexandria"}, {"formula": "Sr5P3", "space_group": "P6_3/mcm", "share_of_atoms": 0.333, "formation_energy_eV_per_atom": -1.217, "structure_is_by_analogy": true}, {"formula": "Sr", "share_of_atoms": 0.042}], "energy_above_that_mixture_meV_per_atom": 31}, "notes_on_the_results": {"notes": ["The hull is built from a list of measured and predicted phases of these elements, in the same method. Most of those were relaxed by a learned potential and then loosely by DFT, which in a few left the potential's cell as it was. Unlike the crystal, the competing phases and elements weren't searched for opposed orders of spins that no one atom holds, which could lower some of them.", "Through its 5 P, Sr shares faces with 4 Ca, edges with 6 Sr, and corners with 8 Sr (Sr–P–Sr 80 to 142°) and 8 Ca. Through its 6 P, Ca shares faces with 6 Sr and 2 Ca, edges with 3 Ca, and corners with 12 Sr and 6 Ca (Ca–P–Ca 146°).", "The relaxed crystal is itself among the listed phases, one from Alexandria.", "Each spin is spread over several atoms or lies between them. The spin density's absolute value adds up to 0.88 μB per formula unit, and the moments within atomic spheres, without their signs, to 0.10. The state that counts as parallel spins has a net moment of 1.00 μB per formula unit."]}, "run_times": {"relaxation_and_ground_state": ["The learned potential PET-MAD, first guess at the structure, which DFT may not use (16 atoms): 12 s on 4 vCPUs (AMD EPYC).", "r²SCAN+rVV10 single point, 2 runs (16 atoms): 9 s (80 k-points, light settings) and 19 s (36 k-points, spin-polarised) on 4 vCPUs (AMD EPYC).", "r²SCAN+rVV10 single point, 13 runs: from 4 s (16 atoms, 80 k-points, spin-polarised, light settings) to 27 s (32 atoms, 40 k-points, spin-polarised, light settings) on 16 vCPUs (AMD EPYC), summing to 2.7 min.", "r²SCAN+rVV10 relaxation, 3 runs (16 atoms): from 8 s (80 k-points, 5 steps) to 20 s (150 k-points, spin-polarised, 6 steps) on 16 vCPUs (AMD EPYC), summing to 36 s.", "r²SCAN+rVV10 single point, 18 runs (spin-polarised): from 11 s (16 atoms, 36 k-points, light settings) to 6.1 min (32 atoms, 108 k-points) on 4 vCPUs (Intel Xeon), summing to 30 min.", "r²SCAN+rVV10 single point, 2 runs (32 atoms, 108 k-points, spin-polarised): 2.5 to 3.0 min each on 16 vCPUs (Intel Xeon).", "r²SCAN+rVV10 single point with band energies, 2 runs (32 atoms, 108 k-points, spin-polarised): 3.5 min (bands at 27 k-points) and 7.0 min (bands at 50 k-points) on 16 vCPUs (Intel Xeon).", "Together these used 7.2 vCPU-hours."]}}